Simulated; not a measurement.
{"material": "Pmmn Ag₃Sn(001) on Pnma GeSe(100)", "family": "metals on semiconductors and insulators", "design": {"substrate": "GeSe", "film": "Ag3Sn", "fit": 1}, "method": "One abrupt interface between two stoichiometric slabs in vacuum, at 0 K, with the film strained to the substrate. Indices are on the axes of each space group's standard setting. Each crystal was relaxed beforehand in r²SCAN+rVV10 in VASP. The learned potential PET-MAD ranked its faces and endings, and with D3 chose the arrangement, and but for magnetic metals and some other magnets set the film's thinning and inner displacements and each slab's far face, which DFT holds as they are. r²SCAN+rVV10 in our DFT code (PAW, 480 eV, dipole correction) relaxed up to 6 Å on each side of the interface, and the same atoms of each slab alone, for up to three pairs of endings. The values are those of the pair with the highest work of separation less the cost of its two cuts, which is the potential's less what the bare slabs gain in DFT. Band edges are those of the unstrained bulk crystals in HSE06, plus any spin–orbit shift from r²SCAN in VASP, lined up by the atoms' potentials in each slab's middle, and followed to the interface along any field there.", "check_against_measurements": {"summary": "The barriers were compared with published measurements on 249 pairs, whatever face was measured and with a pair's two barriers related by its measured gap, and were 0.45 eV off for electrons and 0.53 for holes (root mean square), with the largest misses on wide gaps. Their differences between two substrates under one metal beat predicting none, though for electrons only narrowly without the gaps of over 5 eV, but those between two metals on one substrate didn't: they were 0.44 eV off against 0.38, though 70% of those measured at 0.2 eV or more had the right sign. The works were compared with those of 62 pairs, mostly from liquid drops on ceramics or glass and then raised by 28% (the median by which the solid metals' calculated surface energies exceed their liquids' measured surface tensions), and were 0.76 J/m² too high on average, most of all on nitrides, SiC and diamond, and their differences were worse than predicting none (1.04 against 0.54 J/m²). The dipole is unchecked. Where two metals' barriers were calculated to differ by 0.65 eV or more, the measured difference was typically a third of that, so a ranking of metals is the calculation's, and may not hold in real contacts. The 25 electron barriers that were calculated at 0.6 eV or less, with 1.5 eV or more for holes, were 0.5 eV too low on average. About a fifth of the library was added after this comparison: most of its magnets, ordered alloys and semimetals, every crystal of over 24 atoms, and those with Pr, Nd or a noble gas. Eleven electron barriers with those metals, seven of them Cr's, were then 0.77 eV off, or 0.43 without Cr on BN, which was 2.2 eV too low. Three more were stopped unfinished.", "properties": {"electron barrier": {"bar": "missed, with an error in a change of substrate of 0.63 eV, against a bar of 0.40 and 1.31 for predicting no change", "least_change_taken_as_resolved": "0.65 eV"}, "hole barrier": {"bar": "missed, with an error in a change of substrate of 0.80 eV, against a bar of 0.40 and 1.71 for predicting no change", "least_change_taken_as_resolved": "0.8 eV"}}, "failed": {"a barrier's change between two metals on one substrate": "an error of 0.44 eV, against a bar of 0.40 and 0.38 for predicting no change", "work of separation": "an error in a change of 1.04 J/m², against a bar of 0.45 and 0.54 for predicting no change"}}, "known_limit": "Against measurements of liquid metals on crystals with a gap, this method's works of separation did worse than predicting no change. They are those of ideal, clean faces, and can be many times the measured ones, above all on diamond, SiC and nitrides.", "warnings": ["Nothing tests how far the two crystals would react in time, or whether this interface could be grown. Other faces, endings or oxygen contents can give very different values."], "caution": "Some of these results are doubtful; see the notes after them.", "substrate": {"formula": "GeSe", "space_group": "Pnma", "lattice_lengths_A": [10.904, 3.785, 4.571], "face": "(100)", "cells_in_the_ending": 1, "outer_planes_before_relaxing": "GeSe, GeSe at 2.6 Å", "on_the_relaxed_bare_face": "each element's outermost atom lies at a depth of 0.0 Å for Ge and 0.2 Å for Se", "hse06_gap_eV": 1.33, "r2scan_rvv10_gap_without_spin_orbit_coupling_eV": 1.04, "spin_orbit_coupling_included": true, "bare_ionisation_energy_eV": 4.96, "bare_electron_affinity_eV": 3.63}, "film": {"formula": "Ag3Sn", "space_group": "Pmmn", "lattice_lengths_A": [4.764, 6.022, 5.165], "face": "(001)", "cells_in_the_ending": 1, "outer_planes_before_relaxing": "AgSn, Ag₂ at 0.9 Å, Ag₂ at 2.6 Å", "on_the_relaxed_bare_face": "each element's outermost atom lies at a depth of 0.0 Å for Sn and 0.2 Å for Ag", "note": "The lattice lengths are the unstrained crystal's, and the bare levels the strained film's.", "bare_work_function_eV": 4.41}, "fit": "3 cells of Ag₃Sn(001) on 5 of GeSe(100), with [010] along [011], in 86.5 Å² and 172 atoms; the film is strained by +2.1% and −1.6% in the plane and +0.0% along its normal", "values": {"electron_barrier_eV": 0.62, "hole_barrier_eV": 0.71, "work_of_separation_J_per_m2": 0.62, "shortest_distance_across_A": 2.74, "interface_dipole_eV": 0.15}, "standard_errors": {}, "definitions": {"electron_barrier_eV": "The substrate's conduction edge less the Fermi level.", "hole_barrier_eV": "The Fermi level less the substrate's valence edge.", "work_of_separation_J_per_m2": "The energy to part the interface into two relaxed slabs, with the film still strained.", "shortest_distance_across_A": "The shortest distance between an atom of the substrate and one of the film.", "interface_dipole_eV": "How far joining raises the film's levels against the substrate's, from where a common vacuum level puts them."}, "search": ["the learned potential PET-MAD, with D3's dispersion, relaxed 32 placings, and has a work of separation of 0.64 J/m² for this one", "GeSe ends, before relaxing and in one cell of its face, in GeSe, GeSe at 2.6 Å", "Ag₃Sn ends, before relaxing and in one cell of its face, in AgSn, Ag₂ at 0.9 Å, Ag₂ at 2.6 Å"], "other_endings": [], "bonding": "shortest distance across 2.74 Å (Ag–Ge, the film's atom first); contacts within 1.17 times their covalent radii and 0.7 Å of both atoms' shortest: Ag–Ge 2.3 per nm² at 2.74–3.03 Å, Ag–Se 1.2 per nm² at 2.91 Å, Sn–Ge 2.3 per nm² at 2.93–2.96 Å", "structure": {"cell_A": [[3.785, 4.571, 0.0], [-11.356, 9.142, 0.0], [0.0, 0.0, 56.0]], "symbols": "Ge Se Se Ge Ge Se Se Ge Ge Se Se Ge Ge Se Se Ge Ge Se Se Ge Ge Se Se Ge Ge Se Se Ge Ge Se Se Ge Ge Se Se Ge Ge Se Se Ge Ge Se Se Ge Ge Se Se Ge Ge Se Se Ge Ge Se Se Ge Ge Se Se Ge Ge Se Se Ge Ge Se Se Ge Ge Se Se Ge Ge Se Se Ge Ge Se Se Ge Ge Se Se Ge Ge Se Se Ge Ge Se Se Ge Ge Se Se Ge Ge Se Se Ge Sn Ag Ag Ag Ag Ag Ag Sn Sn Ag Ag Ag Ag Ag Ag Sn Sn Ag Ag Ag Ag Ag Ag Sn Sn Ag Ag Ag Ag Ag Ag Sn Sn Ag Ag Ag Ag Ag Ag Sn Sn Ag Ag Ag Ag Ag Ag Sn Sn Ag Ag Ag Ag Ag Ag Sn Sn Ag Ag Ag Ag Ag Ag Sn Sn Ag Ag Ag Ag Ag Ag Sn", "substrate_atoms": 100, "positions_from_the_learned_potential_A": [[-8.52, 7.39, 7.48], [-10.41, 9.11, 7.69], [-4.73, 11.4, 9.96], [-6.63, 9.69, 10.17], [-8.52, 8.61, 13.0], [-6.62, 11.48, 13.27], [-4.73, 9.19, 15.5], [-6.62, 10.9, 15.76], [-8.52, 7.39, 18.45], [-10.41, 9.09, 18.72], [-4.73, 11.38, 20.95], [-6.62, 9.67, 21.22], [-8.52, 8.61, 23.9], [-6.62, 11.48, 24.17], [-4.73, 9.19, 26.4], [-6.62, 10.9, 26.67], [-8.46, 7.55, 29.34], [-10.4, 9.17, 29.6], [-8.45, 7.0, 31.89], [-6.52, 9.88, 32.26], [-0.95, 7.39, 7.48], [-2.84, 9.11, 7.69], [-0.95, 6.83, 9.96], [-2.84, 5.12, 10.17], [-4.73, 4.04, 13.0], [-2.84, 6.91, 13.27], [-0.95, 4.62, 15.5], [-2.84, 6.33, 15.76], [-0.95, 7.39, 18.45], [-2.84, 9.09, 18.72], [-0.95, 6.81, 20.95], [-2.84, 5.1, 21.22], [-4.73, 4.04, 23.9], [-2.84, 6.91, 24.17], [-0.95, 4.62, 26.4], [-2.84, 6.33, 26.67], [-1.05, 7.32, 29.46], [-2.85, 9.07, 29.72], [-1.04, 6.65, 32.07], [-2.96, 5.02, 32.1], [-4.74, 7.39, 7.48], [-6.63, 9.11, 7.69], [-4.73, 6.83, 9.96], [-2.84, 9.69, 10.17], [-4.73, 8.61, 13.0], [-6.62, 6.91, 13.27], [-4.73, 4.62, 15.5], [-6.62, 6.33, 15.76], [-4.73, 7.39, 18.45], [-6.62, 9.09, 18.72], [-4.73, 6.81, 20.95], [-2.84, 9.67, 21.22], [-4.73, 8.61, 23.9], [-6.62, 6.91, 24.17], [-4.73, 4.62, 26.4], [-6.62, 6.33, 26.67], [-4.76, 7.43, 29.49], [-6.56, 9.23, 29.75], [-4.73, 6.83, 32.02], [-2.85, 9.75, 32.26], [-8.52, 11.96, 7.48], [0.94, 4.54, 7.69], [-8.52, 11.4, 9.96], [-10.41, 9.69, 10.17], [2.84, 4.04, 13.0], [0.95, 2.34, 13.27], [-8.52, 9.19, 15.5], [0.95, 1.75, 15.76], [-8.52, 11.96, 18.45], [0.95, 4.52, 18.72], [-8.52, 11.38, 20.95], [-10.41, 9.67, 21.22], [2.84, 4.04, 23.9], [0.95, 2.34, 24.17], [-8.52, 9.19, 26.4], [0.95, 1.75, 26.67], [-8.51, 11.99, 29.48], [0.9, 4.48, 29.75], [-8.48, 11.47, 32.06], [-10.38, 9.7, 32.14], [-0.95, 2.82, 7.48], [-2.84, 4.54, 7.69], [-0.95, 2.26, 9.96], [0.94, 5.12, 10.17], [-0.95, 4.04, 13.0], [-2.84, 2.34, 13.27], [2.84, 4.62, 15.5], [0.95, 6.33, 15.76], [-0.95, 2.82, 18.45], [-2.84, 4.52, 18.72], [-0.95, 2.23, 20.95], [0.95, 5.1, 21.22], [-0.95, 4.04, 23.9], [-2.84, 2.34, 24.17], [2.84, 4.62, 26.4], [0.95, 6.33, 26.67], [-0.99, 2.76, 29.39], [-2.94, 4.43, 29.62], [-1.0, 2.23, 31.91], [0.95, 5.05, 32.28], [-3.78, 8.14, 48.52], [-5.67, 5.86, 48.29], [-0.95, 7.74, 47.64], [-2.82, 5.5, 47.63], [-2.85, 9.26, 45.89], [-4.71, 7.02, 45.89], [-1.89, 6.62, 45.08], [-3.78, 4.33, 45.02], [-3.78, 8.14, 43.31], [-5.67, 5.85, 43.29], [-0.94, 7.76, 42.44], [-2.83, 5.47, 42.44], [-2.83, 9.28, 40.75], [-4.72, 7.0, 40.76], [-1.88, 6.62, 39.91], [-3.77, 4.33, 39.88], [-3.77, 8.14, 38.1], [-5.67, 5.85, 38.06], [-0.94, 7.78, 37.34], [-2.81, 5.5, 37.32], [-2.84, 9.31, 35.39], [-4.71, 6.98, 35.47], [-1.79, 6.67, 34.85], [-3.68, 4.34, 34.81], [-7.57, 11.19, 48.52], [-9.45, 8.9, 48.29], [-4.74, 10.78, 47.64], [-6.6, 8.54, 47.63], [-6.63, 12.31, 45.89], [-8.49, 10.07, 45.89], [-5.67, 9.67, 45.08], [-7.56, 7.38, 45.02], [-7.56, 11.19, 43.31], [-9.45, 8.9, 43.29], [-4.72, 10.81, 42.44], [-6.61, 8.52, 42.44], [-6.61, 12.33, 40.75], [-8.51, 10.04, 40.76], [-5.67, 9.66, 39.91], [-7.56, 7.38, 39.88], [-7.57, 11.16, 38.18], [-9.47, 8.89, 38.12], [-4.74, 10.77, 37.32], [-6.62, 8.49, 37.36], [-6.65, 12.3, 35.58], [-8.55, 10.05, 35.58], [-5.76, 9.61, 34.85], [-7.66, 7.4, 34.83], [0.01, 5.09, 48.52], [-1.88, 2.81, 48.29], [2.83, 4.69, 47.64], [0.97, 2.45, 47.63], [0.94, 6.21, 45.89], [-0.92, 3.97, 45.89], [1.9, 3.57, 45.08], [0.01, 1.28, 45.02], [0.01, 5.09, 43.31], [-1.88, 2.81, 43.29], [2.85, 4.71, 42.44], [0.96, 2.43, 42.44], [0.96, 6.24, 40.75], [-0.94, 3.95, 40.76], [1.9, 3.57, 39.91], [0.01, 1.28, 39.88], [0.03, 5.11, 38.17], [-1.86, 2.82, 38.13], [2.84, 4.69, 37.32], [0.97, 2.45, 37.32], [1.0, 6.26, 35.57], [-0.9, 3.97, 35.58], [1.87, 3.61, 34.68], [0.01, 1.28, 34.88]], "relaxed_positions_A": [[-8.52, 7.39, 7.48], [-10.41, 9.11, 7.69], [-4.73, 11.4, 9.96], [-6.63, 9.69, 10.17], [-8.52, 8.61, 13.0], [-6.62, 11.48, 13.27], [-4.73, 9.19, 15.5], [-6.62, 10.9, 15.76], [-8.52, 7.39, 18.45], [-10.41, 9.09, 18.72], [-4.73, 11.38, 20.95], [-6.62, 9.67, 21.22], [-8.52, 8.61, 23.9], [-6.62, 11.48, 24.17], [-4.73, 9.19, 26.4], [-6.62, 10.9, 26.67], [-8.44, 7.57, 29.31], [-10.4, 9.17, 29.57], [-8.42, 7.02, 31.85], [-6.5, 9.9, 32.23], [-0.95, 7.39, 7.48], [-2.84, 9.11, 7.69], [-0.95, 6.83, 9.96], [-2.84, 5.12, 10.17], [-4.73, 4.04, 13.0], [-2.84, 6.91, 13.27], [-0.95, 4.62, 15.5], [-2.84, 6.33, 15.76], [-0.95, 7.39, 18.45], [-2.84, 9.09, 18.72], [-0.95, 6.81, 20.95], [-2.84, 5.1, 21.22], [-4.73, 4.04, 23.9], [-2.84, 6.91, 24.17], [-0.95, 4.62, 26.4], [-2.84, 6.33, 26.67], [-1.05, 7.31, 29.44], [-2.84, 9.06, 29.72], [-1.05, 6.67, 32.04], [-2.96, 5.01, 32.06], [-4.74, 7.39, 7.48], [-6.63, 9.11, 7.69], [-4.73, 6.83, 9.96], [-2.84, 9.69, 10.17], [-4.73, 8.61, 13.0], [-6.62, 6.91, 13.27], [-4.73, 4.62, 15.5], [-6.62, 6.33, 15.76], [-4.73, 7.39, 18.45], [-6.62, 9.09, 18.72], [-4.73, 6.81, 20.95], [-2.84, 9.67, 21.22], [-4.73, 8.61, 23.9], [-6.62, 6.91, 24.17], [-4.73, 4.62, 26.4], [-6.62, 6.33, 26.67], [-4.75, 7.43, 29.46], [-6.54, 9.25, 29.72], [-4.73, 6.82, 31.98], [-2.87, 9.74, 32.28], [-8.52, 11.96, 7.48], [0.94, 4.54, 7.69], [-8.52, 11.4, 9.96], [-10.41, 9.69, 10.17], [2.84, 4.04, 13.0], [0.95, 2.34, 13.27], [-8.52, 9.19, 15.5], [0.95, 1.75, 15.76], [-8.52, 11.96, 18.45], [0.95, 4.52, 18.72], [-8.52, 11.38, 20.95], [-10.41, 9.67, 21.22], [2.84, 4.04, 23.9], [0.95, 2.34, 24.17], [-8.52, 9.19, 26.4], [0.95, 1.75, 26.67], [-8.49, 11.99, 29.48], [0.9, 4.48, 29.74], [-8.47, 11.49, 32.05], [-10.39, 9.72, 32.14], [-0.95, 2.82, 7.48], [-2.84, 4.54, 7.69], [-0.95, 2.26, 9.96], [0.94, 5.12, 10.17], [-0.95, 4.04, 13.0], [-2.84, 2.34, 13.27], [2.84, 4.62, 15.5], [0.95, 6.33, 15.76], [-0.95, 2.82, 18.45], [-2.84, 4.52, 18.72], [-0.95, 2.23, 20.95], [0.95, 5.1, 21.22], [-0.95, 4.04, 23.9], [-2.84, 2.34, 24.17], [2.84, 4.62, 26.4], [0.95, 6.33, 26.67], [-0.98, 2.77, 29.35], [-2.94, 4.43, 29.58], [-1.01, 2.24, 31.87], [0.95, 5.05, 32.27], [-3.78, 8.13, 48.52], [-5.66, 5.85, 48.3], [-0.95, 7.73, 47.64], [-2.81, 5.49, 47.64], [-2.84, 9.25, 45.9], [-4.7, 7.01, 45.89], [-1.88, 6.61, 45.09], [-3.77, 4.32, 45.03], [-3.77, 8.13, 43.32], [-5.66, 5.84, 43.29], [-0.93, 7.75, 42.44], [-2.82, 5.46, 42.44], [-2.82, 9.27, 40.76], [-4.72, 6.99, 40.76], [-1.88, 6.61, 39.91], [-3.77, 4.32, 39.88], [-3.76, 8.14, 38.05], [-5.67, 5.84, 38.1], [-0.92, 7.78, 37.32], [-2.8, 5.49, 37.31], [-2.82, 9.31, 35.4], [-4.72, 6.98, 35.52], [-1.81, 6.64, 34.85], [-3.68, 4.34, 34.82], [-7.56, 11.18, 48.52], [-9.45, 8.89, 48.3], [-4.73, 10.78, 47.64], [-6.6, 8.53, 47.64], [-6.63, 12.3, 45.9], [-8.49, 10.06, 45.89], [-5.67, 9.66, 45.09], [-7.56, 7.37, 45.03], [-7.56, 11.18, 43.32], [-9.45, 8.89, 43.29], [-4.72, 10.8, 42.44], [-6.61, 8.51, 42.44], [-6.61, 12.32, 40.76], [-8.5, 10.04, 40.76], [-5.66, 9.65, 39.91], [-7.55, 7.37, 39.88], [-7.58, 11.16, 38.14], [-9.47, 8.88, 38.15], [-4.74, 10.76, 37.32], [-6.62, 8.48, 37.34], [-6.64, 12.31, 35.6], [-8.55, 10.02, 35.6], [-5.76, 9.61, 34.86], [-7.67, 7.37, 34.85], [0.01, 5.09, 48.52], [-1.88, 2.8, 48.3], [2.84, 4.68, 47.64], [0.97, 2.44, 47.64], [0.94, 6.21, 45.9], [-0.92, 3.96, 45.89], [1.91, 3.56, 45.09], [0.01, 1.27, 45.03], [0.02, 5.08, 43.32], [-1.88, 2.8, 43.29], [2.85, 4.7, 42.44], [0.96, 2.42, 42.44], [0.96, 6.23, 40.76], [-0.93, 3.94, 40.76], [1.91, 3.56, 39.91], [0.02, 1.27, 39.88], [0.03, 5.1, 38.13], [-1.86, 2.81, 38.16], [2.85, 4.69, 37.31], [0.97, 2.43, 37.31], [1.0, 6.27, 35.59], [-0.92, 3.94, 35.6], [1.87, 3.6, 34.77], [0.01, 1.28, 34.86]], "largest_force_eV_per_A": 0.018}, "notes_on_the_results": {"warnings": ["The calculated cell of GeSe differs in shape from its measured one by over 5%, so the fit and the strains may not be the real crystal's."]}, "run_times": ["structure search with the learned potential PET-MAD and D3 (172 atoms): 256 s on 16 vCPUs (AMD EPYC).", "r²SCAN+rVV10 potentials and edges of a bulk crystal in our DFT code (8 atoms): 7 s on 16 vCPUs (AMD EPYC).", "HSE06 band edges of a bulk crystal in our DFT code (8 atoms): 10 s on 16 vCPUs (AMD EPYC).", "r²SCAN+rVV10 relaxation of a slab in our DFT code, 3 runs (72 to 172 atoms): 182 to 1,366 s each on 16 vCPUs (AMD EPYC).", "r²SCAN+rVV10 single point of a slab in our DFT code (172 atoms): 317 s on 60 vCPUs (Intel Xeon).", "r²SCAN+rVV10 single point of a slab in our DFT code, 2 runs (72 to 100 atoms): 110 to 140 s each on 16 vCPUs (AMD EPYC)."]}